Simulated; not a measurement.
{"formula": "MgIn2Se2S2", "space_group": "R-3m", "property": "dielectric response", "method": {"name": "r²SCAN perturbation theory for the field, and r²SCAN+rVV10 finite displacements for the vibrations, at 0 K", "program": "dft", "known_error": "In our tests against measurements, in r²SCAN, electronic permittivities of main-group and closed-shell compounds were typically 4% too high (65 crystals), and static ones under 20 were 4% off (85, mostly measured at room temperature)."}, "notes": ["The indices and the reflectance, at normal incidence, hold well below the gap and above the vibrations, and the polarisability is by Clausius and Mossotti's relation. A single permittivity is a mean over directions, and the single index and the reflectance follow from the mean electronic permittivity. The principal indices are listed lowest first, and the birefringence is their spread.", "Tensors have x along a and y in the plane of a and b, and a Born tensor is that of the atom at its site's listed position, with a row for each direction of the field.", "The listed frequencies are harmonic, at Γ and transverse, with each degenerate set given once. Stability away from Γ wasn't calculated.", "The remaining notes are on the crystal's structure and ground state.", "The gap in r²SCAN+rVV10 is typically 20 to 30% too narrow, by our tests."], "structure": {"cell": {"a": 3.986, "c": 38.939}, "sites": [["Mg", "3a", 0, 0, 0], ["In", "6c", 0, 0, 0.2397], ["Se", "6c", 0, 0, 0.1259], ["S", "6c", 0, 0, 0.3009]], "relaxed_in": "r²SCAN+rVV10", "starting_structure": "a calculated one, made by putting other elements into a structure from the Materials Project or the Crystallography Open Database and relaxing it with the learned potential PET-OMat"}, "values": {"static_permittivity": 10.2, "electronic_permittivity": 5.78, "ionic_permittivity": 4.45, "refractive_index": 2.4, "principal_refractive_indices": [2.392, 2.41, 2.41], "birefringence": 0.018, "reflectance_below_the_gap": 0.17, "electronic_polarisability_Å3_per_formula_unit": 26.2, "static_permittivity_tensor": [[11.7, 0, 0], [0, 11.7, 0], [0, 0, 7.21]], "electronic_permittivity_tensor": [[5.81, 0, 0], [0, 5.81, 0], [0, 0, 5.72]], "born_charges_e": [{"site": "Mg", "mean": 2.27, "tensor": [[2.44, 0, 0], [0, 2.44, 0], [0, 0, 1.92]]}, {"site": "In", "mean": 2.64, "tensor": [[2.85, 0, 0], [0, 2.85, 0], [0, 0, 2.23]]}, {"site": "Se", "mean": -1.91, "tensor": [[-2.36, 0, 0], [0, -2.36, 0], [0, 0, -1.0]]}, {"site": "S", "mean": -1.87, "tensor": [[-1.71, 0, 0], [0, -1.71, 0], [0, 0, -2.18]]}], "infrared_active_frequencies_cm-1": [43, 177, 179, 251, 268, 366], "permittivity_that_each_adds": [1.1, 1.62, 0.14, 1.23, 0.01, 0.34], "other_optical_frequencies_cm-1": [27, 82, 152, 178, 205, 406], "highest_polar_longitudinal_frequency_cm-1": 398}, "ground_state": {"method": "r²SCAN+rVV10", "program": "dft", "energy_above_hull_meV_per_atom": 9, "magnetic_order": "none"}, "notes_on_the_results": {"notes": ["Of the 4.45 that the ions add to the mean permittivity, 1.62 comes from the vibration at 177 cm⁻¹ (kinetic energy 61% Se and 39% In), 1.23 from that at 251 cm⁻¹ (68% Mg and 32% S) and 1.10 from that at 43 cm⁻¹ (55% S, 27% Mg and 13% In). The polar vibrations' mean frequency, weighted by what each adds and taken over inverse squares, is 81 cm⁻¹.", "The lowest optical vibration's kinetic energy is 62% In and 38% Se, and the highest one's 85% S and 15% In.", "The structure's symmetry forbids piezoelectricity."]}, "run_times": {"this_property": ["r²SCAN+rVV10 finite-difference Γ-point phonons with their ground state (7 atoms, 100 k-points): 21 s on 16 vCPUs (AMD EPYC).", "r²SCAN DFPT permittivity and Born charges with their ground state (7 atoms, 100 k-points, further k-points of its own for the field's response): 38 s on 4 vCPUs (Intel Xeon 6975P-C).", "Together these used 8.1 vCPU-minutes."]}}